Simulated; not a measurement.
{"formula": "AgAu6Al", "space_group": "P4/mmm", "property": "relaxed structure and formation energy", "method": {"name": "r²SCAN", "program": "dft", "known_error": "On alloys and other crystals with few anions or none in our tests, it missed measured formation enthalpies by 0.05 eV per atom and volumes by 1.5% on average. Its competing phases and elements may have used any of our builds. Put on one zero, their energies agreed within 0.13 meV per atom in nine of ten, but about one magnetic run in fifty ended in another state."}, "notes": ["The values with spin–orbit coupling rest on a further run, with no atom moved. All the others leave it out.", "The hull is built from a list of measured and predicted phases of these elements, in the same method. Most of those were relaxed by a learned potential and then loosely by DFT, which in a few left the potential's cell as it was.", "In our tests the cohesive energies of 22 transition metals missed by 0.4 eV per atom on average, and a compound carries its elements' errors in proportion.", "The states at the Fermi level are averaged over about 0.1 eV.", "A label such as Au1 counts that element's sites, in the structure's order.", "The formation energy is relative to fcc Ag, fcc Au and fcc Al.", "Our list of phases has no other structure of this formula, so none was compared."], "structure": {"cell": {"a": 5.857, "c": 3.987}, "sites": [["Ag", "1a", 0, 0, 0], ["Au", "2f", 0, 0.5, 0], ["Au", "4k", 0.2574, 0.2574, 0.5], ["Al", "1c", 0.5, 0.5, 0]], "relaxed_in": "r²SCAN", "before_relaxation": {"source": "a calculated one from the Alexandria database", "space_group": "Amm2", "cell": {"a": 4.356, "b": 7.351, "c": 8.858}, "sites": [["Ag", "2a", 0, 0, 0], ["Au", "2b", 0.5, 0, 0.2181], ["Au", "2b", 0.5, 0, 0.7699], ["Au", "4d", 0, 0.2408, 0.2603], ["Au", "4e", 0.5, 0.2114, 0.4954], ["Al", "2a", 0, 0, 0.5324]]}}, "values": {"formation_energy_eV_per_atom": -0.126, "energy_above_hull_meV_per_atom": 32, "cohesive_energy_eV_per_atom": 3.5, "band_gap_eV": 0.0, "states_at_fermi_level_per_eV_per_atom": 0.3, "unenhanced_sommerfeld_coefficient_mJ_per_K2_per_mol_of_atoms": 0.7, "density_g_per_cm3": 15.99, "volume_Å3_per_atom": 17.1, "magnetic_order": "none", "formation_energy_with_spin_orbit_eV_per_atom": -0.135, "band_gap_with_spin_orbit_eV": 0.0, "states_at_fermi_level_with_spin_orbit_per_eV_per_atom": 0.31, "dimensions_of_bonding": 3, "is_polar": false, "nearest_neighbours_Å": {"Au–Al": 2.83, "Au–Au": 2.84, "Ag–Au": 2.92}, "neighbours": {"Ag": "12 Au (8 at 2.92 and 4 at 2.93 Å) [cuboctahedron]", "Au1": "8 Au at 2.87 Å, 2 Ag at 2.93 Å and 2 Al at 2.93 Å [cuboctahedron]", "Au2": "2 Al at 2.83 Å, 8 Au (2 at 2.84, 4 at 2.87 and 2 at 3.02 Å) and 2 Ag at 2.92 Å [cuboctahedron]", "Al": "12 Au (8 at 2.83 and 4 at 2.93 Å) [cuboctahedron]"}, "shortest_distances_of_other_pairs_Å": {"Ag–Ag": 3.99, "Al–Al": 3.99}, "lowest_mixture_of_other_formulas": [{"formula": "Au4Al", "space_group": "P2_13", "share_of_atoms": 0.625, "formation_energy_eV_per_atom": -0.212, "structure_is_from": "the Materials Project"}, {"formula": "Ag2Au3", "space_group": "P4/m", "share_of_atoms": 0.208, "formation_energy_eV_per_atom": -0.071, "structure_is_from": "OQMD"}, {"formula": "AgAu3", "space_group": "Pm-3m", "share_of_atoms": 0.167, "formation_energy_eV_per_atom": -0.06, "structure_is_from": "the Materials Project"}], "energy_above_that_mixture_meV_per_atom": 32}, "notes_on_the_results": {"notes": ["DFT reaches this structure both by itself and after a learned potential has taken the relaxation's first steps. No distortion of lower symmetry was looked for, except any that an order of spins or orbitals brings, so the crystal may be unstable against one.", "The crystal's relaxation began in space group Amm2 with 8 atoms in the primitive cell, and ended within 0.03 Å of the higher symmetry of space group P4/mmm.", "No lower state came from starting with parallel spins."]}, "run_times": {"relaxation_and_ground_state": ["The learned potential PET-MAD, first guess at the structure, which DFT may not use (8 atoms): 10 s on 4 vCPUs (AMD EPYC).", "r²SCAN single point, 9 runs (8 atoms): from 11 s (216 k-points, light settings) to 37 s (686 k-points) on 4 vCPUs (AMD EPYC), summing to 3.0 min.", "r²SCAN relaxation, 4 runs (8 atoms): from 14 s (300 k-points, 9 steps) to 34 s (686 k-points, 10 steps) on 16 vCPUs (AMD EPYC), summing to 92 s.", "r²SCAN relaxation (8 atoms, 90 k-points, 4 steps): 14 s on 4 vCPUs (AMD EPYC).", "r²SCAN single point with band energies (8 atoms, 320 k-points, bands at 262 k-points): 15 s on 16 vCPUs (AMD EPYC).", "r²SCAN single point with density of states (8 atoms, 128 k-points, 1,024-point k-mesh for the density of states): 30 s on 4 vCPUs (AMD EPYC).", "r²SCAN+SOC single point with density of states (8 atoms, 128 k-points, 1,024-point k-mesh for the density of states): 26 s on 16 vCPUs (AMD EPYC).", "Together these used 51 vCPU-minutes."]}}